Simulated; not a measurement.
{"formula": "BaCe2FeS5", "space_group": "I4/mcm", "property": "surface energy and band edges", "of": {"face": "(1 0 1)", "terminations": ["half a plane of S, with S at 0.09 Å, Ce at 1.12 Å and S at 1.49 Å beneath it as cut", "half a plane of S, with S at 0.09 Å, Ce at 1.11 Å and S at 1.44 Å beneath it as cut"]}, "method": {"name": "r²SCAN on a slab", "program": "dft", "known_error": "Magnets with a gap are untested, and on ten faces of other crystals ionisation energies were on average 0.8 eV too low in r²SCAN and 0.4 eV off in HSE06, and up to 1.7 and 1.1 too low."}, "notes": ["The slab was started in the crystal's magnetic order, and no other was tried at the face.", "Its f electrons can settle in other orbitals than the crystal's, which isn't checked directly. In our tests that moved a metal's surface energy by about 0.1 J/m², and made an oxide's far too high.", "The band edges given are the crystal's own.", "The surface stress is rough: in our test on one face of a metal, it went from 0.8 to 1.9 N/m with the mesh and the thickness.", "The moments are sizes, for each element's outermost atoms, however deep those lie. Each is within a sphere whose radius is about 0.4 of its atom's shortest bond, so a change in that bond at the face changes the value by that alone.", "The cut leaves half of one plane on each side, and a face that ends in a whole plane can have very different values.", "The cut breaks 9.6 Ce–S (2.94 to 3.14 Å), 8.0 Ba–S (3.38 to 3.41 Å) and 3.2 Fe–S (2.24 to 2.31 Å) bonds per nm², besides 1.6 Ce–Ce (3.65 Å) contacts, for the two new faces together.", "The slab's two sides differ, so its energy and stress are their means, and any pair of numbers is in the order of the terminations.", "The slab's atoms weren't shaken in DFT, so any distortion that orders the orbitals at the face may have been missed. In our tests with a U on six faces whose ions have a choice of orbitals, shaking lowered two surface energies, by 12 and 23%.", "The slab is bare and stoichiometric. A learned potential (PET-OMat) chose its cut and starting positions, from which r²SCAN relaxed it, with its middle held. A reconstruction may have been missed.", "The remaining notes are on the crystal's structure and ground state.", "r²SCAN leaves the 4f electron of trivalent Ce at the Fermi level, which can make an insulator a metal. A partly filled 4f shell has several states in r²SCAN, and a calculation can end in one that is up to 0.1 eV per atom above the lowest.", "Beside the open 4f shell of trivalent Ce, Eu or Yb, the gap in r²SCAN usually opens at the 4f levels, and was 4 to 8 times too narrow in our tests on five oxides.", "r²SCAN can choose the wrong magnetic order, or give one to a crystal that really has none."], "caution": "Some of these results are doubtful; see the notes after them.", "values": {"mean_surface_energy_J_per_m2": 0.69, "ionisation_energy_eV": [4.68, 4.72], "electron_affinity_eV": [4.33, 4.37], "work_function_eV": [4.59, 4.63], "mean_tensile_surface_stress_averaged_over_directions_N_per_m": 0.2, "outer_atoms_move_out_from_slab_middle_A": [{"S": -0.01}, {"S": -0.02}], "moment_within_spheres_of_topmost_atoms_μB": [{"Ce": 0.96, "Fe": 3.08}, {"Ce": 0.94, "Fe": 3.1}], "their_moment_within_spheres_in_the_crystal_μB": [{"Ce": 1.01, "Fe": 3.2}, {"Ce": 1.01, "Fe": 3.2}]}, "structure": {"cell": {"a": 7.925, "c": 13.558}, "sites": [["Ba", "4a", 0, 0, 0.25], ["Ce", "8h", 0.1622, 0.6622, 0], ["Fe", "4b", 0, 0.5, 0.25], ["S", "4c", 0, 0, 0], ["S", "16l", 0.149, 0.649, 0.3638]], "relaxed_in": "r²SCAN", "starting_structure": "a calculated one from the Materials Project", "slab": {"atoms": 108, "thickness_A": 20.5, "surface_cell": {"a": 8.79, "b": 14.25, "gamma": 83.3}}}, "ground_state": {"method": "r²SCAN", "program": "dft", "energy_above_hull_meV_per_atom": 6, "magnetic_order": "ferromagnetic", "kind_of_order_is_decided_in_this_method": false}, "notes_on_the_results": {"notes": ["Those differ slightly, which adds to the error of any difference between the runs, and can by itself fail a check.", "The final run leaves forces of up to 0.27 eV/Å, so the slab isn't fully relaxed.", "The slab has next to no gap. That may be because its faces have states of their own or charge passes between them, but also because its d or f electrons have filled other orbitals than in the crystal, so all its values are doubtful.", "A calculation of the band edges in HSE06 failed.", "Another cut of this face gives 0.69 J/m², as the mean of its two sides.", "Another cut of this face, which the learned potential puts about as low or lower, wasn't calculated to the end or failed a check.", "The remaining notes are on the crystal's structure and ground state.", "The magnetic order is undecided, since an order that lay near or below parallel spins in rougher runs has no final run on this structure.", "A distortion to a lower symmetry shifts atoms by up to 0.05 Å, which is averaged out in the structure that is given."]}, "run_times": {"this_property": ["The learned potential PET-OMat, first guess at the structure, which DFT may not use (18 atoms): 7 s on 4 vCPUs (AMD EPYC).", "The learned potential PET-OMat, screening and relaxations of candidate slabs, 4 runs (at most 96 atoms): from 58 s (1 face) to 5.2 min (12 faces) on 16 vCPUs (AMD EPYC), summing to 9.1 min.", "r²SCAN single point, 27 runs (spin-polarised): from 60 s (18 atoms, 104 k-points) to 36 min (72 atoms, 28 k-points, cell with vacuum) on 16 vCPUs, summing to 4.7 h.", "r²SCAN single point, 11 runs (spin-polarised): from 18 min (36 atoms, 280 k-points) to 55 min (108 atoms, 28 k-points, cell with vacuum) on 32 vCPUs (Intel Xeon), summing to 6.6 h.", "r²SCAN relaxation in a fixed cell, 12 runs (spin-polarised, cell with vacuum): from 2.9 min (54 atoms, 9 k-points, 6 steps) to 30 min (54 atoms, 25 k-points, 5 steps) on 16 vCPUs, summing to 1.9 h.", "r²SCAN relaxation in a fixed cell, 6 runs (15 k-points, spin-polarised, cell with vacuum): from 15 min (72 atoms, 5 steps) to 64 min (108 atoms, 8 steps) on 32 vCPUs (Intel Xeon), summing to 3.5 h.", "HSE06 single point with band energies, 2 runs (18 atoms, 16 k-points, bands at 6 k-points, spin-polarised): 37 to 61 min each on 16 vCPUs (AMD EPYC).", "PBEsol+U single point, with its SCF unconverged (18 atoms, 8 k-points, spin-polarised): 3.6 min on 16 vCPUs (AMD EPYC).", "PBEsol+U single point, with its SCF unconverged (18 atoms, 8 k-points, spin-polarised): 9.1 min on 4 vCPUs (AMD EPYC).", "PBEsol+U single point, 2 runs (18 atoms, 8 k-points, spin-polarised): 3.9 to 12 min each on 4 vCPUs (AMD EPYC).", "PBEsol+U search for the lowest filling of the orbitals (18 atoms, 8 k-points, spin-polarised, light settings): 14 min on 4 vCPUs (AMD EPYC).", "r²SCAN single point with band energies (18 atoms, 16 k-points, bands at 1 k-point, spin-polarised): 11 min on 4 vCPUs (Intel Xeon).", "r²SCAN single point with band energies (18 atoms, 48 k-points, bands at 1 k-point, spin-polarised): 5.2 min on 16 vCPUs (Intel Xeon).", "HSE06 single point, with its SCF unconverged, 8 runs (72 atoms, 6 k-points, spin-polarised, cell with vacuum): 56 to 90 min each on 32 vCPUs (Intel Xeon), summing to 10 h.", "HSE06 single point, with its SCF unconverged, 4 runs (36 atoms, 9 k-points, spin-polarised, cell with vacuum): 9.0 to 20 min each on 16 vCPUs, summing to 61 min.", "r²SCAN single point with band energies, 2 runs (108 atoms, 28 k-points, bands at 17 k-points, spin-polarised, cell with vacuum): 36 to 41 min each on 32 vCPUs (Intel Xeon).", "r²SCAN single point with band energies (54 atoms, 49 k-points, bands at 20 k-points, spin-polarised, cell with vacuum): 14 min on 16 vCPUs (AMD EPYC).", "r²SCAN single point (18 atoms, 80 k-points, spin-polarised): 4.3 min on 16 vCPUs (AMD EPYC).", "r²SCAN single point (18 atoms, 490 k-points, spin-polarised): 36 min on 32 vCPUs (Intel Xeon).", "r²SCAN single point, with its SCF unconverged (18 atoms, 490 k-points, spin-polarised): 19 min on 16 vCPUs (AMD EPYC).", "Together these used 872 vCPU-hours.", "These runs were for 7 cuts of its faces together."]}}